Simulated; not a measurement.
{"formula": "MnCoPt6", "space_group": "C2/m", "property": "relaxed structure and formation energy", "method": {"name": "r²SCAN", "program": "our DFT code", "known_error": "On magnetic metals in our tests, it missed measured formation enthalpies by 0.08 eV per atom and volumes by 2% on average. Its competing phases and elements may have used any of our builds. Put on one zero, their energies agreed within 0.13 meV per atom in nine of ten, but about one magnetic run in fifty ended in another state."}, "notes": ["A learned potential took the relaxation's first steps, and DFT finished it. No distortion of lower symmetry was looked for, except any that an order of spins or orbitals brings, so the crystal may be unstable against one.", "The values with spin–orbit coupling rest on a further run, with no atom moved and the spins started along c. All the others leave it out. In our tests on six compounds, our DFT code and VASP differed by 0.01 eV per atom on average in the coupling's effect on the formation energy.", "The hull is built from a list of measured and predicted phases of these elements, in the same method. Most of those were relaxed by a learned potential and then loosely by DFT, which in a few left the potential's cell as it was.", "In our tests the cohesive energies of 22 transition metals missed by 0.4 eV per atom on average, and a compound carries its elements' errors in proportion.", "The states at the Fermi level are averaged over about 0.1 eV.", "A label such as Pt1 counts that element's sites, in the structure's order.", "The formation energy is relative to antiferromagnetic δ-Mn (lower in r²SCAN than its usual form), ferromagnetic fcc Co (lower in r²SCAN than its usual form) and fcc Pt.", "Our list of phases has no other structure of this formula, so none was compared.", "r²SCAN puts the magnetic metals Cr, Fe and Co too low in energy beside many of their compounds, so one that has been made can seem unstable, most of all where that element is among its competing phases. In our tests, the formation energies of CoSb, Co₂P, Zr₂Co, HfCo₂, FeGe, FeSi and Cr₃Si lay about 0.1 to 0.2 eV per atom above measured ones, but those of Pt's alloys with Cr or Fe (CrPt₃, FePt, FePt₃ and Fe₃Pt) lay about as far below.", "r²SCAN can give a metal moments that are too large, or that the real one lacks, and can choose the wrong order."], "values": {"formation_energy_eV_per_atom": -0.262, "energy_above_hull_meV_per_atom": 60, "cohesive_energy_eV_per_atom": 5.52, "band_gap_eV": 0.0, "states_at_fermi_level_per_eV_per_atom": 0.88, "unenhanced_sommerfeld_coefficient_mJ_per_K2_per_mol_of_atoms": 2.08, "density_g_per_cm3": 18.02, "volume_Å3_per_atom": 14.79, "magnetic_order": "ferromagnetic", "kind_of_order_is_decided_in_this_method": true, "net_moment_μB_per_formula_unit": 8.18, "formation_energy_with_spin_orbit_eV_per_atom": -0.25, "band_gap_with_spin_orbit_eV": 0.0, "states_at_fermi_level_with_spin_orbit_per_eV_per_atom": 0.9, "dimensions_of_bonding": 3, "is_polar": false, "nearest_neighbours_Å": {"Co–Pt": 2.73, "Pt–Pt": 2.74, "Mn–Pt": 2.75}, "neighbours": {"Mn": "12 Pt (2 at 2.75, 6 at 2.76 and 4 at 2.77 Å) [cuboctahedron]", "Co": "12 Pt (2 at 2.73, 6 at 2.75 and 4 at 2.76 Å) [cuboctahedron]", "Pt1": "8 Pt (1 at 2.74, 3 at 2.75 and 4 at 2.76 Å), 3 Co at 2.75 Å and 1 Mn at 2.76 Å [cuboctahedron]", "Pt2": "1 Co at 2.73 Å, 8 Pt (2 at 2.74, 3 at 2.76 and 3 at 2.78 Å) and 3 Mn (1 at 2.75 and 2 at 2.77 Å) [cuboctahedron]", "Pt3": "8 Pt at 2.74 to 2.78 Å, 2 Co at 2.76 Å and 2 Mn at 2.76 Å [cuboctahedron]"}, "shortest_distances_of_other_pairs_Å": {"Mn–Co": 3.9, "Mn–Mn": 3.91, "Co–Co": 3.91}, "lowest_mixture_of_other_formulas": [{"formula": "MnPt3", "space_group": "Pm-3m", "share_of_atoms": 0.5, "formation_energy_eV_per_atom": -0.515, "structure_is_from": "the Materials Project"}, {"formula": "Co2Pt7", "space_group": "Fmmm", "share_of_atoms": 0.375, "formation_energy_eV_per_atom": -0.123, "structure_is_by_analogy": true}, {"formula": "CoPt2", "space_group": "I4/mmm", "share_of_atoms": 0.125, "formation_energy_eV_per_atom": -0.152, "structure_is_from": "Alexandria"}], "energy_above_that_mixture_meV_per_atom": 60}, "structure": {"cell": {"a": 8.693, "b": 3.906, "c": 7.801, "beta": 116.69}, "sites": [["Mn", "2a", 0, 0, 0], ["Co", "2c", 0, 0, 0.5], ["Pt", "4i", 0.251, 0, 0.3765], ["Pt", "4i", 0.2476, 0, 0.8723], ["Pt", "4i", 0.5002, 0, 0.2504]], "relaxed_in": "r²SCAN", "before_relaxation": {"source": "a calculated one from the Alexandria database", "space_group": "C2/m", "cell": {"a": 8.761, "b": 3.915, "c": 7.805, "beta": 116.53}, "sites": [["Mn", "2a", 0, 0, 0], ["Co", "2c", 0, 0, 0.5], ["Pt", "4i", 0.2489, 0, 0.3758], ["Pt", "4i", 0.2495, 0, 0.873], ["Pt", "4i", 0.4988, 0, 0.2527]]}}, "run_times": {"relaxation_and_ground_state": ["The learned potential PET-OMat, first guess at the structure, which DFT may not use (8 atoms): 15 s on 4 vCPUs (Intel Xeon).", "Our DFT code, r²SCAN single point, 7 runs (8 atoms, spin-polarised): from 23 s (288 k-points, light settings) to 39 s (300 k-points, light settings) on 4 vCPUs (Intel Xeon), summing to 3.7 min.", "Our DFT code, r²SCAN single point, 12 runs (spin-polarised): from 15 s (16 atoms, 144 k-points, light settings) to 2.5 min (32 atoms, 96 k-points, light settings) on 16 vCPUs (Intel Xeon), summing to 12 min.", "Our DFT code, r²SCAN relaxation, 3 runs (spin-polarised): from 34 s (8 atoms, 810 k-points, 4 steps) to 67 s (16 atoms, 200 k-points, 4 steps) on 16 vCPUs (Intel Xeon), summing to 2.5 min.", "Our DFT code, r²SCAN single point with band energies (8 atoms, 810 k-points, bands at 546 k-points, spin-polarised): 39 s on 16 vCPUs (Intel Xeon).", "Our DFT code, r²SCAN single point with density of states (8 atoms, 192 k-points, 1,536-point k-mesh for the density of states, spin-polarised): 36 s on 16 vCPUs (Intel Xeon).", "Our DFT code, r²SCAN+SOC single point with density of states (8 atoms, 192 k-points, 1,536-point k-mesh for the density of states): 70 s on 16 vCPUs (Intel Xeon).", "Together these used 4.9 vCPU-hours."]}}